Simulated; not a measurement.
{"property": "hyperfine couplings of a paramagnetic defect, as ESR and ENDOR would see them", "host": "bulk hexagonal BN", "formula": "BN", "defect": "Al on a site of B next to B on a site of N", "symbol": "Al_B–B_N", "charge": 1, "spin_S": "1/2", "method": "Every coupling is calculated by DFT, and not measured, in the plane-wave PAW program VASP 6.6.1 (a patched build), with the tensors as in Szász, Hornos, Marsman and Gali (Phys. Rev. B 88, 075202). Each is under its method's name: the screened hybrid HSE06; DD-PBE0, an unscreened hybrid with a share of 1/ε∞ = 0.262 of exact exchange (with ε∞ from r²SCAN in our DFT code); the meta-GGA r²SCAN; or the GGA PBEsol. With less exact exchange a trapped carrier tends to spread further. The cell has 168 sites, on the measured lattice (Wyckoff, Crystal Structures, volume 1, 1963), with the Γ point alone, a cutoff of 400 eV and the PAW files Al_GW, B and N. The starting structure and the spin came from an earlier search over sites, shapes and spins, in r²SCAN and HSE06 in our DFT code. HSE06 relaxed it at that spin, aiming at forces under 0.05 eV/Å. Each method was then made self-consistent at that one structure and spin, from HSE06's orbitals. The contact term includes VASP's perturbative term for the core's polarisation at B and N, which VASP finds with a GGA's potential in every method. It leaves out the frozen core's polarisation at Al. The calculation is scalar-relativistic, with no spin–orbit coupling, and so has no g shift and no orbital term. It has no vibrations either. Nuclear spins, moments and abundances are from EasySpin's table, after Stone (IAEA INDC(NDS)-0658 and 0650).", "lab_check": "For nuclei other than transition-metal guests' own, the method passed its check against 73 measured couplings of 45 centres: HSE06's median error in a coupling's size was 7%, with 65 within 30%. DD-PBE0's was 7%, r²SCAN's 10% and PBEsol's 19%. HSE06's median error in 16 measured quadrupole couplings' sizes was 8%, and 58 of 71 centres had the point group of their source's model. Signs weren't checked, and many of the measured values were read from abstracts or from others' tables. Another 8 measured centres have no finished calculation.", "known_error": "In tests in HSE06 on a few centres, the largest coupling of the atom with the most spin changed by up to 7% in a cell twice as large (5 centres, in SiC, AlN, Si₃N₄ and HfO₂), by up to 3% with a higher cutoff and finer grids (9 centres), and by under 1% when relaxed further (10). In the first two of those tests, weaker couplings changed by up to 11% and 6%. All of those were at the Γ point. For five more centres in smaller cells of InGaZnO₄, In₂O₃ and ZnO, three of them at a mean-value point, the higher cutoff and finer grids changed none by over 4%. In narrower gaps the spin reaches further, and the errors are larger: for Se⁺ in Si, in PBEsol, 512 sites on a mesh changed the nearest Si's coupling by about 20%, and a weaker one by over a factor of two. Each PAW file was tested on a few small radicals or free ions, against all-electron X2C in PySCF in the same functional, with the coupling's operator by our own code. Each isotope below has VASP's error in a for the worst test with s-like spin, and for the worst with pure p or d spin, whose a comes from polarisation alone, where there was such a test. Those errors are percentages of the all-electron HSE06 value, and a positive one lies on the side away from zero. With p or d spin, much of r²SCAN's and PBEsol's difference from HSE06 in a is this error in the core's treatment, so b and the atoms' spins compare the functionals more fairly. The field gradients weren't tested in that way. Quadrupole couplings of B, Zn, Ga, Ge and In may be somewhat off. Searching 61 defects again, with three times the random moves, found a lower state at 7 of their 183 stable charges (4%).", "definitions": "Couplings are for H = S·A·I, with the state's whole spin S, and include the sign of the isotope's magnetic moment. The isotropic part a is the contact term. The axial part b is half of the dipolar principal value of largest size, so an axial tensor has a + 2b along its axis and a − b across it. At g = 2, 28.0 MHz splits a line by 1 mT. Vzz is the electric field gradient's principal value of largest size, and η is |Vxx − Vyy|/|Vzz|. In the methods other than HSE06, b and Vzz are from the principal values whose axes lie nearest to HSE06's. An atom's spin is the net spin, in electrons, of all the space that is nearer to it than to any other atom, so a vacancy's is shared among its neighbours. The parts by angular momentum are those within its PAW sphere, which misses much of a diffuse orbital and can take in some of a neighbour's. Places are in Å from the defect's middle. They and the axes are in the Cartesian frame of the primitive cell below. A small v is a vacancy.", "notes": ["The quadrupole coupling of Al may be somewhat too small, through its PAW file."], "structure_in_HSE06": {"in_words": "One Al lies between the sites, with 3 N at 1.77 to 1.99 Å and 1 B at 2.19 Å. One B lies 0.57 Å from a 3-fold site of N, with 2 B at 1.59 to 1.60 Å. Those two atoms are 2.19 Å apart.", "atoms_as_element_x_y_z_spin": ["Al 0.67 0.37 0.78 0.13", "B -0.67 -0.37 -0.78 0.50", "B -1.88 0.60 -0.41 0.03", "B -0.40 -1.89 -0.38 0.03", "N 2.07 -0.43 0.05 0.01", "N 0.66 1.97 0.01 0.01", "N 0.66 0.37 2.77 0.01"]}, "spin_on_all_atoms_by_element": {"HSE06": {"Al": 0.13, "B": 0.58, "N": 0.29}, "DD-PBE0": {"Al": 0.13, "B": 0.58, "N": 0.29}, "r²SCAN": {"Al": 0.12, "B": 0.56, "N": 0.32}, "PBEsol": {"Al": 0.12, "B": 0.56, "N": 0.33}}, "isotopes": {"¹¹B": {"I": "3/2", "γ/2π_MHz/T": 13.663, "Q_barn": 0.04059, "natural_abundance_percent": 80.1, "tests_on_radicals": {"with s-like spin": {"all_electron_a_in_HSE06_MHz": 375, "VASP's_error_percent": {"HSE06": 1, "r²SCAN": 2, "PBEsol": 4}}, "with pure p spin": {"all_electron_a_in_HSE06_MHz": -22.0, "VASP's_error_percent": {"HSE06": 99, "r²SCAN": -81, "PBEsol": 5}}, "VASP's_error_in_b_in_HSE06_percent": 2}}, "²⁷Al": {"I": "5/2", "γ/2π_MHz/T": 11.103, "Q_barn": 0.1466, "natural_abundance_percent": 100.0, "tests_on_radicals": {"with s-like spin": {"all_electron_a_in_HSE06_MHz": 640, "VASP's_error_percent": {"HSE06": -1, "r²SCAN": -5, "PBEsol": 0}}, "with pure p spin": {"all_electron_a_in_HSE06_MHz": -118, "VASP's_error_percent": {"HSE06": 4, "r²SCAN": 11, "PBEsol": -4}}, "VASP's_error_in_b_in_HSE06_percent": 0}}, "¹⁴N": {"I": "1", "γ/2π_MHz/T": 3.078, "Q_barn": 0.02044, "natural_abundance_percent": 99.632, "tests_on_radicals": {"with s-like spin": {"all_electron_a_in_HSE06_MHz": 127, "VASP's_error_percent": {"HSE06": 2, "r²SCAN": 13, "PBEsol": 5}}, "with pure p spin": {"all_electron_a_in_HSE06_MHz": 26.2, "VASP's_error_percent": {"HSE06": 6, "r²SCAN": 67, "PBEsol": 22}}, "VASP's_error_in_b_in_HSE06_percent": 3}}}, "about_the_shells": "No symmetry was imposed on the runs. The approximate point group has those of the crystal's operations that keep the nearby atoms within 0.07 Å (0.2 Å in a flexible network, if its bonds match), and the main spins and their couplings within 15%, in HSE06 or on a mesh if one was run. Spins and tensors are averaged over it, since the supercell and its k-point often have less symmetry than the defect. Where they split like nuclei by more than that, the group found is too low. A shell is the nuclei of one element that lie about as far from the defect's middle and whose principal values match within about 5% of the largest, by symmetry or by chance. Its values are their mean, and its place, neighbours and axis are those of one of them. Only the defect's own atoms, those with the most spin and the most strongly coupled are given, and none that lies nearly as close to the defect's image in the next cell. The values are for one frozen structure, whose spin can be gathered on fewer atoms than ESR finds. A real centre that hops or tunnels between like distortions shows their average, and one on another of the host's sites may differ.", "approximate_point_group": "Cs", "shells": [{"nucleus": "¹¹B", "count": 1, "role": "the defect's own and the one with the most spin in HSE06", "place_Å": "-0.67 -0.37 -0.78", "neighbours": "2 B at 1.59 to 1.60 Å", "spin_on_each_atom": {"HSE06": 0.495, "DD-PBE0": 0.498, "r²SCAN": 0.487, "PBEsol": 0.441}, "spin_in_its_sphere_in_HSE06": {"s": 0.047, "p": 0.227}, "isotropic_a_MHz": {"HSE06": 195, "DD-PBE0": 194, "r²SCAN": 223, "PBEsol": 189}, "core's_part_of_a_in_HSE06_MHz": -32.4, "axial_b_MHz": {"HSE06": 28.7, "DD-PBE0": 28.9, "r²SCAN": 28.6, "PBEsol": 24.6}, "principal_values_in_HSE06_MHz": [252, 167, 165], "axis_of_b_in_HSE06": "0.26 0.15 0.95", "quadrupole_coupling_eQVzz/h_MHz": {"HSE06": -6.23, "DD-PBE0": -6.24, "r²SCAN": -6.11, "PBEsol": -5.91}, "η_in_HSE06": 0.76}, {"nucleus": "²⁷Al", "count": 1, "role": "the defect's own", "place_Å": "0.67 0.37 0.78", "from_the_nearest_atom_with_the_most_spin_Å": 2.19, "neighbours": "3 N at 1.77 to 1.99 Å", "spin_on_each_atom": {"HSE06": 0.128, "DD-PBE0": 0.129, "r²SCAN": 0.124, "PBEsol": 0.115}, "spin_in_its_sphere_in_HSE06": {"s": 0.018, "p": 0.041, "d": 0.008}, "isotropic_a_MHz": {"HSE06": 160, "DD-PBE0": 161, "r²SCAN": 164, "PBEsol": 154}, "axial_b_MHz": {"HSE06": 16.9, "DD-PBE0": 17.0, "r²SCAN": 16.2, "PBEsol": 14.9}, "principal_values_in_HSE06_MHz": [194, 144, 143], "axis_of_b_in_HSE06": "0.85 0.49 0.19", "quadrupole_coupling_eQVzz/h_MHz": {"HSE06": 15.8, "DD-PBE0": 15.9, "r²SCAN": 14.7, "PBEsol": 14.8}, "η_in_HSE06": 0.9}, {"nucleus": "¹¹B", "count": 2, "place_Å": "-0.40 -1.89 -0.38", "from_the_nearest_atom_with_the_most_spin_Å": 1.6, "neighbours": "2 N at 1.40 to 1.46 Å and 1 B at 1.60 Å", "spin_on_each_atom": {"HSE06": 0.03, "DD-PBE0": 0.03, "r²SCAN": 0.024, "PBEsol": 0.035}, "spin_in_its_sphere_in_HSE06": {"s": -0.004, "p": -0.004}, "isotropic_a_MHz": {"HSE06": -20.3, "DD-PBE0": -20.5, "r²SCAN": -22.4, "PBEsol": -14.2}, "core's_part_of_a_in_HSE06_MHz": 0.49, "axial_b_MHz": {"HSE06": 2.46, "DD-PBE0": 2.49, "r²SCAN": 2.18, "PBEsol": 2.0}, "principal_values_in_HSE06_MHz": [-23.9, -21.6, -15.4], "axis_of_b_in_HSE06": "0.10 -0.34 0.93", "quadrupole_coupling_eQVzz/h_MHz": {"HSE06": 3.92, "DD-PBE0": 3.93, "r²SCAN": 3.96, "PBEsol": 3.65}, "η_in_HSE06": 0.27}, {"nucleus": "¹⁴N", "count": 2, "place_Å": "0.81 -2.57 -0.19", "from_the_nearest_atom_with_the_most_spin_Å": 2.71, "neighbours": "3 B at 1.40 to 1.46 Å", "spin_on_each_atom": {"HSE06": 0.039, "DD-PBE0": 0.038, "r²SCAN": 0.041, "PBEsol": 0.043}, "spin_in_its_sphere_in_HSE06": {"s": 0.001, "p": 0.028}, "isotropic_a_MHz": {"HSE06": 1.41, "DD-PBE0": 1.41, "r²SCAN": 2.53, "PBEsol": 0.65}, "core's_part_of_a_in_HSE06_MHz": -2.2, "axial_b_MHz": {"HSE06": 2.18, "DD-PBE0": 2.17, "r²SCAN": 2.29, "PBEsol": 2.31}, "principal_values_in_HSE06_MHz": [5.78, -1.0, -0.56], "axis_of_b_in_HSE06": "-0.21 0.08 0.98", "quadrupole_coupling_eQVzz/h_MHz": {"HSE06": 0.52, "DD-PBE0": 0.51, "r²SCAN": 0.56, "PBEsol": 0.67}, "η_in_HSE06": 0.8}, {"nucleus": "¹⁴N", "count": 2, "place_Å": "-1.74 -2.47 -0.25", "from_the_nearest_atom_with_the_most_spin_Å": 2.41, "neighbours": "3 B at 1.45 to 1.47 Å", "spin_on_each_atom": {"HSE06": 0.029, "DD-PBE0": 0.029, "r²SCAN": 0.031, "PBEsol": 0.029}, "spin_in_its_sphere_in_HSE06": {"s": 0.001, "p": 0.019}, "isotropic_a_MHz": {"HSE06": 2.05, "DD-PBE0": 2.05, "r²SCAN": 2.91, "PBEsol": 1.43}, "core's_part_of_a_in_HSE06_MHz": -1.52, "axial_b_MHz": {"HSE06": 1.78, "DD-PBE0": 1.78, "r²SCAN": 1.85, "PBEsol": 1.69}, "principal_values_in_HSE06_MHz": [5.61, 0.34, 0.18], "axis_of_b_in_HSE06": "-0.16 -0.18 0.97", "quadrupole_coupling_eQVzz/h_MHz": {"HSE06": -0.4, "DD-PBE0": -0.41, "r²SCAN": -0.36, "PBEsol": -0.25}, "η_in_HSE06": 0.76}, {"nucleus": "¹⁴N", "count": 2, "place_Å": "-0.59 -1.80 -3.59", "from_the_nearest_atom_with_the_most_spin_Å": 3.15, "neighbours": "3 B at 1.45 Å", "spin_on_each_atom": {"HSE06": 0.021, "DD-PBE0": 0.021, "r²SCAN": 0.022, "PBEsol": 0.022}, "spin_in_its_sphere_in_HSE06": {"s": 0.001, "p": 0.013}, "isotropic_a_MHz": {"HSE06": 2.79, "DD-PBE0": 2.81, "r²SCAN": 3.43, "PBEsol": 2.35}, "core's_part_of_a_in_HSE06_MHz": -1.02, "axial_b_MHz": {"HSE06": 1.17, "DD-PBE0": 1.17, "r²SCAN": 1.28, "PBEsol": 1.16}, "principal_values_in_HSE06_MHz": [5.14, 1.65, 1.59], "axis_of_b_in_HSE06": "-0.02 0.29 0.96", "quadrupole_coupling_eQVzz/h_MHz": {"HSE06": 0.05, "DD-PBE0": 0.05, "r²SCAN": 0.04, "PBEsol": -0.09}}, {"nucleus": "¹⁴N", "count": 1, "place_Å": "0.66 0.37 2.77", "from_the_nearest_atom_with_the_most_spin_Å": 3.87, "neighbours": "3 B at 1.51 Å and 1 Al at 1.99 Å", "spin_on_each_atom": {"HSE06": 0.011, "DD-PBE0": 0.011, "r²SCAN": 0.011, "PBEsol": 0.011}, "spin_in_its_sphere_in_HSE06": {"s": 0.001, "p": 0.007}, "isotropic_a_MHz": {"HSE06": 3.01, "DD-PBE0": 2.99, "r²SCAN": 3.32, "PBEsol": 3.02}, "core's_part_of_a_in_HSE06_MHz": -0.54, "axial_b_MHz": {"HSE06": 0.69, "DD-PBE0": 0.69, "r²SCAN": 0.72, "PBEsol": 0.66}, "principal_values_in_HSE06_MHz": [4.38, 2.34, 2.31], "axis_of_b_in_HSE06": "0.32 0.19 0.93", "quadrupole_coupling_eQVzz/h_MHz": {"HSE06": 0.35, "DD-PBE0": 0.34, "r²SCAN": 0.37, "PBEsol": 0.38}, "η_in_HSE06": 0.03}, {"nucleus": "¹⁴N", "count": 1, "place_Å": "0.66 0.37 -3.51", "from_the_nearest_atom_with_the_most_spin_Å": 3.13, "neighbours": "3 B at 1.45 Å", "spin_on_each_atom": {"HSE06": 0.015, "DD-PBE0": 0.015, "r²SCAN": 0.016, "PBEsol": 0.017}, "spin_in_its_sphere_in_HSE06": {"s": 0.001, "p": 0.009}, "isotropic_a_MHz": {"HSE06": 2.37, "DD-PBE0": 2.38, "r²SCAN": 2.99, "PBEsol": 2.22}, "core's_part_of_a_in_HSE06_MHz": -0.71, "axial_b_MHz": {"HSE06": 0.84, "DD-PBE0": 0.85, "r²SCAN": 0.93, "PBEsol": 0.9}, "principal_values_in_HSE06_MHz": [4.06, 1.56, 1.5], "axis_of_b_in_HSE06": "-0.30 -0.17 0.94", "quadrupole_coupling_eQVzz/h_MHz": {"HSE06": 0.13, "DD-PBE0": 0.12, "r²SCAN": 0.18, "PBEsol": 0.34}, "η_in_HSE06": 0.09}], "agreement_between_methods": {"about": "Each is against HSE06. The overlap is 1 − Σ|s − s′|/Σ(|s| + |s′|) over all atoms, and is 1 where their spins are the same. The counts and the mean are over the shells above that have a principal value of 5 MHz or more in HSE06, and the mean is of the changes' sizes, in the principal value whose axis lies nearest to that of HSE06's largest. DD-PBE0 has nearly HSE06's share of exact exchange in this host, so their agreement is little test.", "DD-PBE0": {"overlap_of_the_atoms'_spins": 1.0, "shells_with_the_same_sign_of_a": "6 of 6", "same_strongest_shell": true, "mean_change_in_the_largest_principal_value_percent": 0}, "r²SCAN": {"overlap_of_the_atoms'_spins": 0.97, "shells_with_the_same_sign_of_a": "6 of 6", "same_strongest_shell": true, "mean_change_in_the_largest_principal_value_percent": 13}, "PBEsol": {"overlap_of_the_atoms'_spins": 0.93, "shells_with_the_same_sign_of_a": "6 of 6", "same_strongest_shell": true, "mean_change_in_the_largest_principal_value_percent": 12}}, "host_crystal": {"space_group": "P6_3/mmc", "primitive_cell_Å": ["2.5040 0.0000 0.0000", "-1.2520 2.1685 0.0000", "0.0000 0.0000 6.6610"], "supercell_matrix": [[-2, 3, -1], [-2, 3, 1], [5, 3, -1]], "nearest_image_Å": 12.8}, "run_times": ["a rough start in PBEsol or PBEsol+U, an HSE06 relaxation, and the couplings in HSE06 and then in the three other methods, in VASP (168 atoms): 2,297 s on 16 vCPUs (AMD EPYC)."]}